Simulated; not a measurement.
{"formula": "Zr3Ni8Zn", "space_group": "R3m", "property": "Bader charges", "method": {"name": "r²SCAN, with Bader's analysis of the density", "program": "our DFT code", "known_error": "In our tests on over 100 crystals, our DFT code's and VASP's mean charges of an element differed by 0.01 e in the median, and by about 0.3 e at most, in perchlorates, where our DFT code's match a calculation with all the electrons."}, "notes": ["Sites are numbered by element in the order of the structure's list, and are given only where an element's atoms differ by 0.05 e or more.", "A Bader charge is not an oxidation state: in a salt it's usually smaller, and in an alloy it also counts how the atoms share the space.", "Our own script averages the atoms' charges, and gives any maximum of the density on a bond between two like atoms of a non-metal or metalloid to those atoms.", "Electrons between the atoms, as in an electride, count as an atom's unless the density has a maximum there."], "values": {"mean_charges_e": {"Zr": 1.53, "Ni": -0.58, "Zn": 0.03}, "charges_of_unlike_sites_e": {"Zr1": 1.58, "Zr2": 1.48, "Zr3": 1.53, "Ni1": -0.47, "Ni2": -0.66, "Ni3": -0.6, "Ni4": -0.56}, "mean_basin_volumes_Å3": {"Zr": 13.4, "Ni": 13.1, "Zn": 13.6}}, "structure": {"cell": {"a": 4.814, "c": 23.705}, "sites": [["Zr", "3a", 0, 0, 0], ["Zr", "3a", 0, 0, 0.1278], ["Zr", "3a", 0, 0, 0.5166], ["Ni", "3a", 0, 0, 0.3184], ["Ni", "3a", 0, 0, 0.8187], ["Ni", "9b", 0.166, 0.834, 0.4026], ["Ni", "9b", 0.1685, 0.8315, 0.9023], ["Zn", "3a", 0, 0, 0.6385]], "relaxed_in": "r²SCAN", "starting_structure": "a calculated one from the Alexandria database"}, "ground_state": {"method": "r²SCAN", "program": "our DFT code", "energy_above_hull_meV_per_atom": 24, "magnetic_order": "none"}, "run_times": {"this_property": ["Our DFT code, r²SCAN single point with Bader charges (12 atoms, 500 k-points): 75 s on 4 vCPUs (Intel Xeon)."]}}